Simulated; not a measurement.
{"formula": "Sr2RuO5", "space_group": "Pnma", "property": "band gap and magnetic moments under pressure", "method": {"name": "r²SCAN, from cells of slightly less and more volume with the shape and atoms relaxed, at 0 K", "program": "dft", "known_error": "In our tests of r²SCAN on nine mostly stiff crystals without moments, the gap's dE/d ln V was on average 1.0 eV from the measured one and its dE/dP 7 meV per GPa, though a soft crystal's error per GPa can be many times that, and those tests say nothing of a magnet's slopes."}, "notes": ["The remaining notes are on the crystal's structure and ground state.", "r²SCAN can choose the wrong magnetic order, or give one to a crystal that really has none."], "caution": "Some of these results are doubtful; see the notes after them.", "values": {"gap_slope_with_pressure_meV_per_GPa": -4.5, "gap_slope_with_log_volume_eV": 0.44, "least_direct_gap_slope_with_log_volume_eV": 0.33, "log_moment_slope_with_log_volume": 0.19, "hydrostatic_bulk_modulus_GPa": 99.0}, "structure": {"cell": {"a": 7.058, "b": 5.542, "c": 10.857}, "sites": [["Sr", "4c", 0.0351, 0.25, 0.2062], ["Sr", "4c", 0.3136, 0.25, 0.9167], ["Ru", "4c", 0.3091, 0.25, 0.5638], ["O", "4a", 0, 0, 0], ["O", "4c", 0.2266, 0.25, 0.3971], ["O", "4c", 0.4657, 0.25, 0.6987], ["O", "8d", 0.1504, 0.0056, 0.6144]], "relaxed_in": "r²SCAN", "starting_structure": "a calculated one from the Alexandria database"}, "ground_state": {"method": "r²SCAN", "program": "dft", "energy_above_hull_meV_per_atom": 14, "band_gap_eV": 0.26, "magnetic_order": "antiferromagnetic"}, "notes_on_the_results": {"notes": ["With 1% less and more volume (steps of 0.01 in ln V), and the shape and atoms relaxed, in the same magnetic order, the pressure changes by +1.02 and −0.96 GPa, which is a bulk modulus of 99.0 GPa. Each 1% of volume changes a by 0.41%, b by 0.32% and c by 0.26%.", "The r²SCAN gap changes by −5 meV when squeezed and by +4 meV when stretched, so dE/d ln V is 0.44 eV and dE/dP is −4.5 meV per GPa.", "The least direct gap changes by −2 meV when squeezed and by +4 meV when stretched, so its dE/d ln V is 0.33 eV and its dE/dP is −3.4 meV per GPa.", "The integral of the spin density's size, which is 0.26 μB per atom, changes by −0.20% when squeezed and by +0.17% when stretched, so d ln m/d ln V is 0.19.", "A slope of under 1 eV in the volume is within the method's error, so even its sign is unsure.", "The remaining notes are on the crystal's structure and ground state.", "In its magnetic order, a distortion shifts atoms by up to 0.01 Å, which is averaged out in the structure that is given.", "Without a U, the gap in r²SCAN of a compound with moments on an open d shell can be several times too narrow.", "The ground state leaves out spin–orbit coupling, which is strong on Ru, and can change or remove the moments, and with them the order and any gap."]}, "run_times": {"this_property": ["r²SCAN relaxation in a fixed cell, 7 runs (64 atoms, 54 k-points, spin-polarised): from 74 s (1 step) to 5.8 min (7 steps) on 16 vCPUs (AMD EPYC), summing to 29 min.", "r²SCAN single point with band energies, 3 runs (64 atoms, 54 k-points, bands at 73 k-points, spin-polarised): 2.5 to 3.2 min each on 16 vCPUs (AMD EPYC), summing to 8.3 min.", "Together these used 9.8 vCPU-hours."]}}